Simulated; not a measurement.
{"formula": "AlN", "crystal": "AlN", "space_group": "P6_3mc", "property": "how much a point defect lowers the lattice thermal conductivity", "of": {"defect": "Zr on Al's site", "site": "2b (0.3333, 0.6667, 0.0017)", "charge": -1, "unpaired_electrons": 2, "guest's_distance_from_that_site_in_r²SCAN_Å": 0.36, "masses_amu": {"Zr": 91.2, "Al": 27.0}, "1e20_per_cm3_as_percent_of_the_atoms": 0.1}, "series": ["Defects on Al's site in AlN, at a charge of −1, as scatterers of heat", "Zr on Al's site in AlN, at each charge, as a scatterer of heat", "Zr on Al's site in different crystals, at a charge of −1, as a scatterer of heat"], "method": {"programs": "VASP 6.6.1 for the forces, phono3py 4.13 for three-phonon scattering and the Boltzmann equation, FourPhonon 1.3 for four-phonon scattering, and our own scripts for the sum over the three lowest branches, isotope scattering (by Tamura's formula), relaxations, force constants and T-matrix", "steps": ["The defect's spin and starting structure were taken from a separate search of ours in VASP, among several structures. By that search's energies in r²SCAN, set against HSE06's band edges, this is its stable charge for Fermi levels from 5.27 to 5.6 eV above the valence-band top, in a gap of 5.6 eV.", "It was relaxed in r²SCAN in supercells of 72 and 192 sites, and from r²SCAN's structure in HSE06 and in PBEsol in 72, each at that method's own lattice constants, in a uniform background charge, with its spin held. Since one k-point can distort a defect in the small supercell, r²SCAN relaxed it there with 3 symmetric ones, and the force that one alone then leaves was taken out of the other two methods' relaxations. Its distances and stretching constants are given for the large supercell in r²SCAN, and for the small one in the other two. ", "In each of those, force constants were calculated for the guest and its first neighbours, and for any far-moved or spin-bearing atoms and their neighbours, by moves of ±0.02 Å, with symmetry used for equivalent atoms. In r²SCAN's small supercell that was done for the nearest 18 atoms, out to about the second neighbours, and every method takes the outer ones' part from there. HSE06 and PBEsol take the change from the small supercell to the large one from r²SCAN. Further out, to about 9 Å, the change in the force constants comes from the defect's strain and the pure crystal's third-order constants.", "Each phonon's rate of scattering is the T-matrix's, which holds to all orders for one defect in an endless crystal (after Mingo and others, 2010). It's averaged over the defect's orientations, multiplied by the concentration, and added to the phonon's other rates. A rate that is given for a frequency is a weighted mean over the phonons within about 12% of it, each scaled to it as the fourth power (or within about 20% and as the square, for the pure crystal's). So near a sharp resonance it can be far from the rate at that very frequency. Mass and bonds interfere, so their separate parts don't add up to the whole. A resonance here is a frequency at which one scattering channel's phase shift rises through an odd multiple of π/2, where that channel scatters as strongly as it can. It may be sharp or very broad, and is counted only if the shift goes on by at least 0.1π before it falls back. The shifts are found with the crystal's spectrum smoothed over about 0.2% of its highest frequency, so a resonance that needs a sharper feature of that spectrum, such as a flat band's edge, isn't counted. In 200 tests on coarser grids of frequencies and wavevectors, 96% gave the same result within 3%. In the others the lowest resonance moved by up to 60%, or was found on only one grid.", "The pure crystal was relaxed in each method, at 0 K and with no thermal expansion. HSE06's was relaxed in r²SCAN with the hybrid's change in the forces and stress added, as found in a supercell of 72 atoms.", "Its harmonic force constants come from moving each atom by ±0.02 Å, in r²SCAN in a supercell of 192 atoms. HSE06's and PBEsol's are those, plus the method's own difference from r²SCAN in 72 atoms. Each supercell has one k-point, away from Γ, and a cutoff of 420 eV. The dipoles' long-range part has VASP's Born charges in PBEsol, and the electronic permittivity in r²SCAN from our DFT code. It's multiplied by 1.01 in HSE06 and 0.92 in PBEsol, as fitted to their distant force constants.", "Its third- and fourth-order constants were fitted to the forces in small, randomly shaken supercells, in r²SCAN and in PBEsol. HSE06 has no fit of its own. It takes r²SCAN's, with the third order multiplied by 0.99, the ratio of the two methods' cubic forces in one shaken supercell.", "The conductivity is the lattice's alone, with three-phonon, four-phonon and natural isotope scattering, and is a mean over directions unless one is named. Relaxation times were summed over a mesh of 10,625 wavevectors, except in the three lowest branches, which our own script summed over 6,000 distinct ones that crowd towards Γ. There the three- and four-phonon rates are interpolated, with the three-phonon ones near Γ calculated on meshes two and four times as fine. For longer waves than were calculated, both are taken to fall as the square of the frequency. What the full solution of the Boltzmann equation adds to the relaxation times' result was taken from a mesh of 2,025 wavevectors, and the tunnelling between branches was added."], "known_error": "This method missed our pass mark against measurements at 300 K. For 11 impurities that give few free carriers, r²SCAN's added thermal resistivity is typically off by a factor of 1.6, either way, where the mark was 1.5. The worst three are off by 2.5 to 3, and the conductivity itself typically by 22%. Of 21 pairs of their samples that differ clearly, 15 are in the right order. A twelfth impurity gave no result. It's much worse for dopants that give free carriers. For five in Si, 3C-SiC and GaN, the measured added resistivity is typically four times r²SCAN's, and can be far more, probably because the carriers' own scattering is left out. So these values aren't those of a crystal with that many free carriers. The change in the force constants is cut off beyond the nearest atoms, in every method alike. Against r²SCAN's own forces for a frozen sound wave, on ten dopants, that put the bonds' part of the scattering off by about 10% in the middle of the acoustic band, and by a typical factor of 1.5 (2.7 at worst) at the lowest frequencies tested, either way. Against published calculations of 12 defects, r²SCAN's added resistivity is within 40% for nine. For three shallow dopants it's about two to four times smaller than theirs, which we haven't explained."}, "results": {"r²SCAN": {"mean_conductivity_at_300_K_without_free_carriers_W_per_m_K": {"pure": 339, "1e17 per cm³": 337, "1e18 per cm³": 319, "1e19 per cm³": 242, "1e20 per cm³": 111, "1e21 per cm³": 33.3}, "defects_per_cm3_that_lower_it_by": {"a tenth": 1.9e+18, "half": 3.5e+19}, "with_1e20_defects_per_cm3": {"fall_at_300_K_percent": 67, "added_thermal_resistivity_at_300_K_m_K_per_kW": 6.1, "conductivity_at_300_K_with_part_of_the_scattering_W_per_m_K": {"the change of mass alone": 157, "the change of the bonds alone": 145}, "other_conductivities_W_per_m_K": {"across c, at 300 K": {"pure": 347, "with_defects": 110}, "along c, at 300 K": {"pure": 324, "with_defects": 112}, "at 200 K": {"pure": 724, "with_defects": 148}, "at 400 K": {"pure": 219, "with_defects": 90.3}, "at 600 K": {"pure": 129, "with_defects": 67.1}, "with boundaries that limit free paths to 20 nm, at 300 K": {"pure": 36.8, "with_defects": 25.6}, "with boundaries that limit free paths to 100 nm, at 300 K": {"pure": 103, "with_defects": 47.7}, "with boundaries that limit free paths to 1000 nm, at 300 K": {"pure": 227, "with_defects": 71.3}}, "below_which_half_of_the_heat_is_carried_by_relaxation_times_at_300_K": {"frequency_THz": {"pure": 5.4}, "free_path_nm": {"pure": 280}}, "mean_scattering_rates_of_phonons_at_300_K_per_ns": {"2 THz": {"by_the_defects": 2.6, "by_their_mass_alone": 0.81, "by_their_bonds_alone": 1.4, "in_the_pure_crystal": 3.2}, "3 THz": {"by_the_defects": 27, "by_their_mass_alone": 6.0, "by_their_bonds_alone": 10, "in_the_pure_crystal": 7.0}, "4 THz": {"by_the_defects": 340, "by_their_mass_alone": 38, "by_their_bonds_alone": 56, "in_the_pure_crystal": 13}, "6 THz": {"by_the_defects": 250, "by_their_mass_alone": 200, "by_their_bonds_alone": 210, "in_the_pure_crystal": 32}, "8 THz": {"by_the_defects": 130, "by_their_mass_alone": 60, "by_their_bonds_alone": 130, "in_the_pure_crystal": 63}, "12 THz": {"by_the_defects": 150, "by_their_mass_alone": 63, "by_their_bonds_alone": 110, "in_the_pure_crystal": 150}}}, "lowest_resonance": {"frequency_THz": 4.3}, "the_guest's_neighbours": [{"to": "3 N", "distance_Å": 2.13, "stretching_constant_eV_per_Å2": 11.5}, {"to": "1 N", "distance_Å": 2.34, "stretching_constant_eV_per_Å2": 5.3}], "Al's_neighbours_in_the_pure_crystal": [{"to": "3 N", "distance_Å": 1.89, "stretching_constant_eV_per_Å2": 9.0}, {"to": "1 N", "distance_Å": 1.9, "stretching_constant_eV_per_Å2": 8.2}], "principal_stiffnesses_against_moving_that_atom_alone_eV_per_Å2": {"Zr": [13.4, 25.6, 25.6], "Al in the pure crystal": [20.8, 23.0, 23.0]}}, "HSE06": {"mean_conductivity_at_300_K_without_free_carriers_W_per_m_K": {"pure": 334, "1e17 per cm³": 332, "1e18 per cm³": 316, "1e19 per cm³": 240, "1e20 per cm³": 110, "1e21 per cm³": 33.5}, "defects_per_cm3_that_lower_it_by": {"a tenth": 2e+18, "half": 3.6e+19}, "with_1e20_defects_per_cm3": {"fall_at_300_K_percent": 67, "added_thermal_resistivity_at_300_K_m_K_per_kW": 6.1, "conductivity_at_300_K_with_part_of_the_scattering_W_per_m_K": {"the change of mass alone": 156, "the change of the bonds alone": 149}, "other_conductivities_W_per_m_K": {"across c, at 300 K": {"pure": 342, "with_defects": 109}, "along c, at 300 K": {"pure": 320, "with_defects": 112}, "at 200 K": {"pure": 712, "with_defects": 147}, "at 400 K": {"pure": 216, "with_defects": 89.6}, "at 600 K": {"pure": 127, "with_defects": 66.6}, "with boundaries that limit free paths to 20 nm, at 300 K": {"pure": 36.8, "with_defects": 25.6}, "with boundaries that limit free paths to 100 nm, at 300 K": {"pure": 102, "with_defects": 47.4}, "with boundaries that limit free paths to 1000 nm, at 300 K": {"pure": 224, "with_defects": 70.4}}, "below_which_half_of_the_heat_is_carried_by_relaxation_times_at_300_K": {"frequency_THz": {"pure": 5.3}, "free_path_nm": {"pure": 280}}, "mean_scattering_rates_of_phonons_at_300_K_per_ns": {"2 THz": {"by_the_defects": 2.3, "by_their_mass_alone": 0.84, "by_their_bonds_alone": 0.97, "in_the_pure_crystal": 3.3}, "3 THz": {"by_the_defects": 30, "by_their_mass_alone": 6.2, "by_their_bonds_alone": 6.2, "in_the_pure_crystal": 7.1}, "4 THz": {"by_the_defects": 440, "by_their_mass_alone": 40, "by_their_bonds_alone": 31, "in_the_pure_crystal": 14}, "6 THz": {"by_the_defects": 200, "by_their_mass_alone": 190, "by_their_bonds_alone": 210, "in_the_pure_crystal": 32}, "8 THz": {"by_the_defects": 140, "by_their_mass_alone": 60, "by_their_bonds_alone": 130, "in_the_pure_crystal": 65}, "12 THz": {"by_the_defects": 150, "by_their_mass_alone": 63, "by_their_bonds_alone": 120, "in_the_pure_crystal": 150}}}, "lowest_resonance": {"frequency_THz": 4.1}, "the_guest's_neighbours": [{"to": "3 N", "distance_Å": 2.11, "stretching_constant_eV_per_Å2": 13.1}, {"to": "1 N", "distance_Å": 2.35, "stretching_constant_eV_per_Å2": 6.0}], "Al's_neighbours_in_the_pure_crystal": [{"to": "3 N", "distance_Å": 1.89, "stretching_constant_eV_per_Å2": 8.8}, {"to": "1 N", "distance_Å": 1.9, "stretching_constant_eV_per_Å2": 7.9}], "principal_stiffnesses_against_moving_that_atom_alone_eV_per_Å2": {"Zr": [25.3, 25.3], "Al in the pure crystal": [20.6, 22.8, 22.8]}}, "PBEsol": {"mean_conductivity_at_300_K_without_free_carriers_W_per_m_K": {"pure": 308, "1e17 per cm³": 306, "1e18 per cm³": 292, "1e19 per cm³": 222, "1e20 per cm³": 101, "1e21 per cm³": 30.8}, "defects_per_cm3_that_lower_it_by": {"a tenth": 2.1e+18, "half": 3.6e+19}, "with_1e20_defects_per_cm3": {"fall_at_300_K_percent": 67, "added_thermal_resistivity_at_300_K_m_K_per_kW": 6.7, "conductivity_at_300_K_with_part_of_the_scattering_W_per_m_K": {"the change of mass alone": 144, "the change of the bonds alone": 136}, "other_conductivities_W_per_m_K": {"across c, at 300 K": {"pure": 314, "with_defects": 98.9}, "along c, at 300 K": {"pure": 297, "with_defects": 104}, "at 200 K": {"pure": 644, "with_defects": 133}, "at 400 K": {"pure": 201, "with_defects": 82.6}, "at 600 K": {"pure": 118, "with_defects": 61.7}, "with boundaries that limit free paths to 20 nm, at 300 K": {"pure": 35.5, "with_defects": 24.6}, "with boundaries that limit free paths to 100 nm, at 300 K": {"pure": 97.6, "with_defects": 45.1}, "with boundaries that limit free paths to 1000 nm, at 300 K": {"pure": 211, "with_defects": 66.7}}, "below_which_half_of_the_heat_is_carried_by_relaxation_times_at_300_K": {"frequency_THz": {"pure": 5.2}, "free_path_nm": {"pure": 260}}, "mean_scattering_rates_of_phonons_at_300_K_per_ns": {"2 THz": {"by_the_defects": 2.8, "by_their_mass_alone": 0.98, "by_their_bonds_alone": 1.3, "in_the_pure_crystal": 3.7}, "3 THz": {"by_the_defects": 37, "by_their_mass_alone": 7.7, "by_their_bonds_alone": 8.9, "in_the_pure_crystal": 7.8}, "4 THz": {"by_the_defects": 400, "by_their_mass_alone": 53, "by_their_bonds_alone": 52, "in_the_pure_crystal": 15}, "6 THz": {"by_the_defects": 210, "by_their_mass_alone": 150, "by_their_bonds_alone": 160, "in_the_pure_crystal": 36}, "8 THz": {"by_the_defects": 150, "by_their_mass_alone": 63, "by_their_bonds_alone": 130, "in_the_pure_crystal": 70}, "12 THz": {"by_the_defects": 140, "by_their_mass_alone": 58, "by_their_bonds_alone": 110, "in_the_pure_crystal": 180}}}, "lowest_resonance": {"frequency_THz": 4.0}, "the_guest's_neighbours": [{"to": "3 N"}, {"to": "1 N", "distance_Å": 2.32, "stretching_constant_eV_per_Å2": 5.4}], "Al's_neighbours_in_the_pure_crystal": [{"to": "3 N", "distance_Å": 1.89, "stretching_constant_eV_per_Å2": 8.8}, {"to": "1 N", "distance_Å": 1.9, "stretching_constant_eV_per_Å2": 7.9}], "principal_stiffnesses_against_moving_that_atom_alone_eV_per_Å2": {"Zr": [12.8, 25.0, 25.0], "Al in the pure crystal": [19.6, 21.8, 21.8]}}}, "structure": {"host": {"cell_in_Å": {"r²SCAN": {"a": 3.105, "c": 4.976}, "HSE06": {"a": 3.104, "c": 4.975}, "PBEsol": {"a": 3.113, "c": 4.982}}, "sites_in_r²SCAN": [["Al", "2b", 0.3333, 0.6667, 0.0017], ["N", "2b", 0.3333, 0.6667, 0.3833]], "starting_structure": "a measured one from the Crystallography Open Database"}, "the_guest's_place_in_r²SCAN_as_fractions_of_the_cell": [0.334, 0.667, 0.929], "nearby_atoms_in_r²SCAN_in_Å_from_the_guest_with_x_along_a_and_y_in_the_plane_of_a_and_b": [["Zr", 0.0, 0.0, 0.0], ["N", -1.83, -1.06, -0.29], ["N", 1.83, -1.06, -0.29], ["N", 0.0, 2.12, -0.29], ["N", 0.0, 0.0, 2.34], ["N", 0.0, 0.0, -2.67], ["Al", 1.6, -0.93, -2.14], ["Al", 0.0, 1.85, -2.14], ["Al", -1.61, -0.93, -2.14], ["Al", -1.57, 2.75, 0.38], ["Al", 1.6, -2.74, 0.38], ["Al", 3.17, -0.01, 0.38], ["Al", 1.57, 2.75, 0.38], ["Al", -3.17, -0.01, 0.38], ["Al", -1.6, -2.74, 0.38], ["Al", 1.54, -0.89, 2.84], ["Al", 0.0, 1.78, 2.84], ["Al", -1.54, -0.89, 2.84]]}, "notes": {"on all the methods": ["These values are for this defect alone, spread at random, with no clusters or precipitates. The higher concentrations may be far more than the crystal can dissolve.", "A charged defect comes with free carriers or with other defects that balance its charge, and their own scattering is left out, as is any heat that carriers conduct. For a shallow dopant, the free carriers can scatter more than the dopant does.", "The charge's pull on the ions is included only within the supercell. In 16 tests in r²SCAN, carrying it on to 11 Å by Coulomb's law typically raised the added resistivity by about 10% (from −4 to +21%), so it's probably a little low here, unless other charges screen that pull. The rates at the lowest frequencies typically rose by half, and at most nearly threefold, while some others fell. In 56 more tests it moved the lowest resonance by over 10% in about a tenth, and at most by a factor of two.", "Scattering by the defect's spin, or by its hopping between equivalent distortions, is left out.", "Spin–orbit coupling is left out.", "In r²SCAN, the added resistivity at 1e20 per cm³ changes by 2.1% without the finest mesh of wavevectors, by relaxation times, and by 11% if the second neighbours' own force constants come from the strain alone.", "In the small supercell, one k-point leaves a force of up to 0.11 eV/Å in r²SCAN on the structure that was relaxed with several. So the defect feels its periodic images strongly there, and the other methods' differences from r²SCAN are less sure.", "The pure crystal's own force constants and scattering rates were calculated once beforehand, in 203 core-hours, which the runs below leave out.", "VASP prints its BRMIX warning once in a charged cell's first, rough run, since that starts from neutral atoms' density. That one is harmless."]}, "run_times": ["r²SCAN relaxation in VASP, 2 runs (72 to 192 atoms): 635 to 1,656 s each on 32 vCPUs (AMD EPYC, Intel Xeon).", "r²SCAN relaxation in VASP (72 atoms): 137 s on 16 vCPUs (AMD EPYC).", "r²SCAN force constants in VASP, 2 runs (72 atoms): 678 to 2,066 s each on 16 vCPUs (AMD EPYC, Intel Xeon).", "the change in the force constants, and the supercell's stability, 4 runs: 1 to 2 s each on 4 vCPUs (AMD EPYC, Intel Xeon).", "r²SCAN force constants in VASP, 3 runs (192 atoms): 1,447 to 3,113 s each on 32 vCPUs (AMD EPYC, Intel Xeon).", "the T-matrix, and the Boltzmann equation in phono3py, 3 runs: 162 to 233 s each on 16 vCPUs (AMD EPYC, Intel Xeon).", "the scattering's phase shifts, for any resonances, 3 runs: 59 to 62 s each on 16 vCPUs (AMD EPYC).", "HSE06 relaxation in VASP (72 atoms): 858 s on 16 vCPUs (AMD EPYC).", "HSE06 single point, with the orbitals' phases, in VASP (72 atoms): 396 s on 16 vCPUs (Intel Xeon).", "HSE06 force constants in VASP, 2 runs (72 atoms): 1,303 to 2,176 s each on 16 vCPUs (AMD EPYC, Intel Xeon).", "PBEsol relaxation in VASP (72 atoms): 304 s on 16 vCPUs (AMD EPYC).", "PBEsol force constants in VASP (72 atoms): 682 s on 16 vCPUs (AMD EPYC)."]}